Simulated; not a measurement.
{"formula": "Sr6SeS5", "space_group": "C2/m", "property": "point defect", "of": {"defect": "Nd on Sr's site", "site": ["Sr", "4i", 0.2543, 0, 0.7466]}, "method": {"name": "r²SCAN+rVV10 supercell at one k-point, searched from several starting structures in PBEsol, corrected for its size, and set against HSE06's band edges, with the 4f electrons of Nd held in the core, as many as Nd³⁺ has", "program": "VASP 6.6.1, with our DFT code for the band edges and the permittivity, and pydefect 0.10.1 for the correction", "known_error": "This sort of defect wasn't checked systematically, but donors' levels deeper than 0.1 eV were 0.4 eV from measured ones on average, and anion vacancies' 0.6 eV; any level at which the 4f shell of Nd gains or loses an electron is missing, and so is any charge that needs one; formation energies were 0.5 eV off for Schottky and Frenkel pairs, nearly all in halides, and a like calculation of neutral oxygen vacancies was 0.8 eV off."}, "notes": ["The remaining notes are on the crystal's structure and ground state.", "The gap in r²SCAN+rVV10 is typically 20 to 30% too narrow, by our tests."], "caution": "Some of these results are doubtful; see the notes after them.", "structure": {"cell": {"a": 7.416, "b": 12.844, "c": 7.414, "beta": 109.48}, "sites": [["Sr", "4i", 0.2543, 0, 0.7466], ["Sr", "8j", 0.2464, 0.3306, 0.7477], ["Se", "2a", 0, 0, 0], ["S", "2d", 0, 0.5, 0.5], ["S", "4g", 0, 0.3333, 0], ["S", "4h", 0, 0.1659, 0.5]], "relaxed_in": "r²SCAN+rVV10", "starting_structure": "a calculated one from the Alexandria database"}, "values": {"host_band_gap_eV": 3.35, "stable_charges": [1, 0], "further_charges_may_be_stable": true, "transition_levels": [{"charges": "+1/0", "above_valence_band_eV": null, "below_conduction_band_eV": null}], "formation_energy_with_fermi_level_at_valence_band_top_eV": {"+1": -2.59, "0": null}, "formation_energy_with_fermi_level_in_mid_gap_eV": -0.91, "growth_for_these_energies": {"favours_the_defect": "most", "chemical_potentials_from_elements_at_0_K_eV": {"Nd": 0.0, "Sr": -0.28}, "in_equilibrium_with": ["solid SrS from the Materials Project", "solid NdS from the Materials Project"]}, "unpaired_electrons_outside_4f_shells": {"+1": 0, "0": 1}}, "ground_state": {"method": "r²SCAN+rVV10", "program": "our DFT code", "energy_above_hull_meV_per_atom": 4, "magnetic_order": "none"}, "notes_on_the_results": {"notes": ["Charges from +1 to −3 were calculated, in a supercell of 48 atoms whose images lie 11.3 Å apart. There, at one mean-value k-point, away from Γ, VASP relaxed 21 defect structures with PBEsol, and then, with r²SCAN+rVV10, the best at each charge that the defect held. A relaxation stops, often at its first step in the second functional, once it is predicted to gain under 4 meV more in the first or 8 meV in the second, and that gain is counted. One that runs out of steps may have up to 50 meV left. The size correction (after Kumagai and Oba) uses a static permittivity of 10.3. Of two sites it is on the one that is lowest at a charge of +1, by 0.00 eV in PBEsol. Its other charges were started only there, and on another site its levels may differ.", "Aligned by the mean electrostatic potential, HSE06's valence-band top lies 0.38 eV below r²SCAN+rVV10's, and its conduction-band bottom 0.21 eV above r²SCAN+rVV10's, whose gap is 2.76 eV with the supercell's settings. Unless it is said below, a deep level stays put while those edges move, so its depth changes by that edge's shift.", "It isn't known whether the defect can turn negative.", "At a charge of +1, it has 5 S at 2.85 to 2.90 Å and 1 Se at 2.98 Å, where Sr had 5 S at 2.98 to 3.02 Å and 1 Se at 3.07 Å. At a charge of 0 the defect has the localised electron. 55% of its orbital is on one Nd. The Nd's 5 bonds to S, of 2.85 to 2.90 Å, lengthen by between 0.08 and 0.11 Å, and its bond to Se, of 2.98 Å, lengthens by 0.07 Å.", "These energies put the crystal 4 meV per atom above its competing phases of other formulas, which is within the functional's error, so it is taken as level with them, which narrows the chemical potentials' range or fixes them.", "The following capture's numbers are only for information, and aren't settled, since the energy of one of its two charges isn't. At a charge of 0 the defect can capture a hole from the valence-band top, which frees 3.15 eV. The atoms then move, by 1.8 amu^½ Å in mass-weighted distance, and give 0.48 eV to phonons, so the emission peaks at 2.67 eV. Of that relaxation, 0.23 eV is the correction for the cell's size, mostly for the ions' polarisation beyond it. The motion and its forces are only those within the cell. By the forces that set off that motion, the phonons' mean energy is 30 meV, and so the Huang–Rhys factor is 16. That makes the band 0.29 eV wide at half its height in the cold, and 0.39 eV at 300 K. The two states' parabolas cross 3.7 eV up, which is the classical barrier to capture without light. Any error in HSE06's gap passes into these energies.", "The 4f electrons of Nd are held in the core, so any band edge, level or trapping that they would bring is left out. At a charge of −1 the extra electrons spread widely from each of the search's usual starting structures that settled in PBEsol, whose conduction band lies too low. So four distorted starting structures were relaxed again at a k-point where that band lies 0.40 eV higher. None gave a settled structure with those electrons localised in the gap. A DX centre isn't ruled out.", "At a charge of 0 the electron is loosely trapped. In our tests such ones came out up to 1.1 eV deeper than in HSE06, so that charge's energy and levels aren't settled.", "These numbers aren't settled, and are only for information. With the Fermi level at the valence-band top, the formation energy came out at 0.56 eV at a charge of 0. A localised carrier's energy is from an orbital of the distorted cell without it, and moves with its band edge from r²SCAN to HSE06. Counted from the valence-band top, the runs put the level (+1/0) at 3.15 eV.", "With the Fermi level less than 2.59 eV above the valence-band top its energy is below zero, so it would form until it had pushed the Fermi level back.", "Only the nearest neighbours are listed, so longer bonds may be left out. HSE06 often makes so wide a gap too narrow, by a few tenths of an eV or, in the widest, by over 2 eV, so levels may lie further from one edge or both than is given, and one just inside the true gap may be missed. The edges' error also passes into the formation energies of charged states, and of those with a shallow or localised carrier."]}, "run_times": {"this_property": ["Our DFT code, r²SCAN single point, 2 runs (12 atoms): 9 s (3×3×3 k-mesh) and 21 s (5×5×5 k-mesh) on 4 vCPUs (AMD EPYC).", "Our DFT code, r²SCAN single point with band energies (12 atoms, 3×3×3 k-mesh, bands at 77 k-points): 9 s on 16 vCPUs (AMD EPYC).", "Our DFT code, r²SCAN single point with band energies, 2 runs (12 atoms, 3×3×3 k-mesh): 11 s (bands at 17 k-points) and 13 s (bands at 18 k-points) on 4 vCPUs (AMD EPYC).", "Our DFT code, HSE06 single point with band energies, 2 runs (12 atoms, 3×3×3 k-mesh): 45 s (bands at 3 k-points) and 54 s (bands at 1 k-point) on 16 vCPUs (AMD EPYC).", "Our DFT code, r²SCAN single point with band energies (12 atoms, 4×4×4 k-mesh, bands at 4 k-points): 11 s on 4 vCPUs (AMD EPYC).", "Our DFT code, r²SCAN DFPT Γ-point phonons, permittivity and Born charges with their ground state (12 atoms, 3×3×3 k-mesh, further k-points of its own for the field's response): 36 s on 16 vCPUs (AMD EPYC).", "pydefect, finite-size charge corrections, 29 runs: 2 to 3 s each on 4 vCPUs, summing to 59 s.", "Its runs, timed or not, include those on the perfect crystal, and any on an element, but not those behind its hull of competing phases."]}}